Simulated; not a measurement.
{"formula": "TiFe2Rh", "space_group": "F-43m", "property": "magnetocrystalline anisotropy and orbital moments", "method": {"name": "r²SCAN with spin–orbit coupling, by second variation with a local stand-in for r²SCAN's exchange–correlation kernel in the spins' response", "program": "dft", "known_error": "We haven't tested its orbital moments against measurements."}, "notes": ["Orbital moments are means over a site's atoms, within atomic spheres, in second variation, and positive where parallel to the atom's spin.", "The finest k-mesh has 729 points, with 42 empty bands and a smearing of 0.1 eV.", "An element's sites are numbered as they come in the structure.", "The remaining notes are on the crystal's structure and ground state.", "r²SCAN puts the magnetic metals Cr, Fe and Co too low in energy beside many of their compounds, so one that has been made can seem unstable, most of all where that element is among its competing phases.", "r²SCAN can give a metal moments that are too large, or that the real one lacks, and can choose the wrong order."], "values": {"anisotropy_constant_MJ_per_m3": null, "spin_magnetisation_T": 1.08, "orbital_moments_μB": {"spins along a": {"Ti": -0.015, "Fe1": 0.051, "Fe2": 0.033, "Rh": 0.035}}}, "structure": {"cell": {"a": 5.959}, "sites": [["Ti", "4a", 0, 0, 0], ["Fe", "4b", 0.5, 0.5, 0.5], ["Fe", "4c", 0.25, 0.25, 0.25], ["Rh", "4d", 0.75, 0.75, 0.75]], "relaxed_in": "r²SCAN", "starting_structure": "a calculated one from the Open Quantum Materials Database"}, "ground_state": {"method": "r²SCAN", "program": "dft", "energy_above_hull_meV_per_atom": 62, "magnetic_order": "ferrimagnetic"}, "notes_on_the_results": {"notes": ["Spin–orbit coupling is added to the collinear state by second variation. In r²SCAN the spin moments within atomic spheres are Ti −0.54, Fe1 3.16, Fe2 2.19, Rh 0.57 μB.", "The crystal and its order are cubic, so to second order in the coupling no direction is favoured. The fourth-order constant that is left isn't calculated. In a metal it is usually some hundredths of a MJ/m³, but can be much more where an atom has a large orbital moment."]}, "run_times": {"this_property": ["r²SCAN single point with force-theorem magnetic anisotropy (4 atoms, 9×9×9 k-mesh, spin-polarised): 40 s on 4 vCPUs (Intel Xeon)."]}}